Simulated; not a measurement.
{"formula": "Tl", "space_group": "P6_3/mmc", "property": "sound speeds, the Debye temperature, and rough estimates of the thermal conductivity", "method": {"name": "Christoffel's equation for sound, starting from the crystal as relaxed in r²SCAN+D4", "program": "dft", "run_in": "r²SCAN+D4", "by_quantity": ["Debye temperature, longitudinal speed of sound, transverse speed of sound: r²SCAN+D4, from the elastic constants"], "in_general": "The elastic constants, from strained cells in the ground state's own method, give the speeds and the Debye temperature. Cahill's model gives the conductivity of a glass, and Slack's formula a rough one for the crystal, with no scattering calculated and the anharmonicity guessed from Poisson's ratio. In our test on 51 measured crystals, with r²SCAN's elastic constants, Slack's was typically off by a factor of 2.6, either way. The ground state's own program gives the stresses. Our own scripts fit the elastic constants to them, and apply the published formulas."}, "values": {"longitudinal_sound_speed_of_a_polycrystal_in_km/s": 1.93, "shear_sound_speed_of_a_polycrystal_in_km/s": 0.74, "Debye_mean_of_the_sound_speeds_in_km/s": 0.81, "highest_sound_speed_in_any_direction_in_km/s": 2.2, "lowest_sound_speed_in_any_direction_in_km/s": 0.55, "acoustic_impedance_of_a_polycrystal_in_MRayl": 22.1, "Debye_temperature_from_the_elastic_constants_in_K": 78, "least_lattice_thermal_conductivity_at_300_K_by_Cahill's_model_in_W/(m_K)": 0.2, "lattice_thermal_conductivity_at_300_K_by_Slack's_formula_in_W/(m_K)": null}, "structure": {"cell": {"a": 3.514, "c": 5.532}, "sites": [["Tl", "2c", "1/3", "2/3", 0.25]], "relaxed_in": "r²SCAN+D4", "starting_structure": "a measured one from the Crystallography Open Database"}, "notes_on_the_results": {"notes": ["Sound, from the elastic constants by the DFT code's r²SCAN+D4: in a polycrystal 1.93 km/s lengthwise and 0.74 in shear, from a bulk modulus of 34.4 GPa, a shear modulus of 6.2 GPa and a density of 11.47 g/cm³. Its acoustic impedance is 22.1 MRayl.", "The three waves' speeds in km/s are 1.85, 0.84 and 0.55 along a; 2.20, 0.84 and 0.84 along c. Over all directions they range from 0.55 to 2.20.", "Debye temperature: 78 K, from a mean speed of 0.81 km/s, which is over the single crystal's directions and weights the slowest waves most.", "Cahill's model gives 0.20 W/(m K) at 300 K for the conductivity that its lattice would have as a glass, which is roughly the least that it could have.", "In r²SCAN+D4 it is a metal, whose electrons carry and scatter heat, so Slack's estimate is left out.", "A scan of these strained cells with the program dftd4 found no sharp step in D4."]}, "run_times": {"this_calculation": ["r²SCAN+D4 relaxation in a fixed cell for the elastic constants, 5 runs (2 atoms, 7,935 k-points): from 4 s (1 step) to 46 s (3 steps) on 16 vCPUs (AMD EPYC), summing to 95 s.", "dftd4, D4 dispersion coefficients under strain (2 atoms): 1 s on 4 vCPUs (AMD EPYC).", "Together these used 25 vCPU-minutes."]}}